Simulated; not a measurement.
{"formula": "BeAs2", "space_group": "P2_1/c", "property": "spin–orbit splittings at the band edges", "method": {"name": "r²SCAN with spin–orbit coupling", "program": "dft", "known_error": "In our tests on 11 semiconductors with no atom heavier than tellurium, r²SCAN's split-off energies were typically 5% under the measured ones (in Carrier and Wei, arXiv:cond-mat/0403409), while its gaps are usually too narrow, and its spin splittings have had only one test against measurement (Sakano et al., arXiv:1205.3005)."}, "notes": ["The bands, and so the gap, were made self-consistent with spin–orbit coupling, with no atom moved.", "The crystal has an inversion, which with time reversal keeps every level twofold, so no band's spins are split.", "Coordinates of k are in the reciprocal axes of the conventional cell."], "structure": {"cell": {"a": 8.656, "b": 7.284, "c": 7.528, "beta": 102.58}, "sites": [["Be", "4e", 0.0925, 0.2488, 0.3983], ["Be", "4e", 0.3852, 0.5955, 0.7214], ["As", "4e", 0.0465, 0.7472, 0.3865], ["As", "4e", 0.241, 0.5046, 0.4462], ["As", "4e", 0.2394, 0.5073, 0.9234], ["As", "4e", 0.3983, 0.5861, 0.224]], "relaxed_in": "r²SCAN", "starting_structure": "a guess, made by putting other elements into another crystal's structure, and relaxing or resizing it with learned potentials"}, "values": {"r²SCAN_gap_without_the_coupling_eV": 1.01, "r²SCAN_gap_with_the_coupling_eV": 1.0, "valence_top_at": "near k = (0, 0.42, 0)", "conduction_bottom_at": "zone-boundary point k = (0.5, 0.5, 0)", "valence_spin_splitting_meV": 0, "valence_spin_splitting_coefficient_α_eV_Å": 0, "conduction_spin_splitting_meV": 0, "conduction_spin_splitting_coefficient_α_eV_Å": 0}, "ground_state": {"method": "r²SCAN", "program": "dft", "energy_above_hull_meV_per_atom": 0, "magnetic_order": "none"}, "notes_on_the_results": {"notes": ["Without the coupling, neither edge is a threefold level that lies clear of the other bands, so no split-off energy is given.", "The remaining notes are on the crystal's structure and ground state.", "At its size, the gap in r²SCAN is typically 20 to 40% too narrow, by our tests, and can be under half the real one."]}, "run_times": {"this_property": ["r²SCAN+SOC single point with band energies (24 atoms, 24 k-points, with a search for the band edges over many further k-points): 26 s on 16 vCPUs (AMD EPYC)."]}}